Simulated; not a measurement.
{"title": "Electromigration barriers: the Si vacancy on NiSi2(331)", "crystal": {"formula": "NiSi2", "structure": "fluorite", "space group": "Fm-3m (225)", "note": "Which defect holds an excess of Si is unsure. ", "r²SCAN conventional cell's edges in Å, and its angles": [5.386, 5.386, 5.386, 90.0, 90.0, 90.0]}, "face": "An ideal cut, bare and relaxed, with no search for a reconstruction or segregation. It has Ni and Si outermost. Of this plane's 3 ideal cuts it's the lowest in r²SCAN, at the exact composition. Those cuts are all between whole layers. A face with only part of its top layer wasn't among them, and can be lower.", "method": "Plane-wave PAW DFT, in a periodic slab of 69 atoms, 8.8 Å thick, with its lowest layers held, about 15 Å of vacuum and a dipole correction, at the perfect crystal's lattice at 0 K, with no spin–orbit coupling or zero-point energy. The learned potential PET-MAD proposed the starting structures, and gives none of the values. Structures and vibrations are r²SCAN's, without spin, with 0.25 eV of Gaussian smearing and k-points about 0.21 Å⁻¹ apart. Energies are single points on an interpolated mesh that is twice as fine, extrapolated from 0.15 eV of smearing to none, each with a search for lower electronic and magnetic states at 0.31 Å⁻¹. PBEsol and RPBE take those structures, scaled to their own volumes of the crystal. The smooth cutoff's middle is 480 eV in r²SCAN and 360 eV in the others. The vibrations of the saddle of hop 3 were run separately, in 5 minutes on an H100, and aren't among its listed runs.", "lab_check": "This method missed its lab check. The main method differed from 11 measured barriers of a metal's own adatom, on faces of Al, Cu, Ir, Rh and W, by 22% on average (9 too high), and gave no value for 1 more. Our limit for passing is 20%. Vacancies, formation energies and compounds' faces are unchecked.", "our_tests": "In r²SCAN, on pure metals, larger slabs moved 47 defects' easiest barriers on average by 5% of their mean size (0.29 eV at most, and 8 by over 10%), their formation energies by 10% (0.22 eV, and 22), and 39 activation energies by 4% (0.28 eV, and 7). Denser k-points moved barriers and activation energies by under 1% on average, and δD's prefactor by up to twofold. Compounds' faces weren't tested so. A search can miss a lower form or route. ", "about": "As this defect travels it carries 1 Si atom the other way. A migration barrier is the highest saddle of the lowest route found on which the defect advances without end, over the lowest form that has the same atoms, which needn't lie on that route. How much it carries depends on its number too, so the activation energy adds its formation energy, with atoms taken from or given to the bulk. That is an effective energy at 300 °C, with the chemical potentials that the bulk's single defects set at the exact composition. δD is its number per area in equilibrium, with its vibrations' entropy, times its diffusion coefficient and an atom's volume, on a terrace with no steps or thermal expansion. Neither δD nor the activation energy is given where it forms for under 0.15 eV in this slab, since a face with so cheap a defect wouldn't stay as it was cut. Rates are from classical harmonic transition-state theory, with the forms in equilibrium with each other, and are poor for barriers under about 0.15 eV. All methods use r²SCAN's vibrations of all the free atoms, in which any mode under 0.8 THz counts as that, but for a saddle's unstable one. Diffusion is that of a walk on the listed hops. A hop with no prefactor of its own takes that of r²SCAN's limiting one, and a form with no vibrations of its own takes the entropy of r²SCAN's lowest. The walk's count of parallel paths can be threefold off. The temperatures stand for a working chip, an accelerated test and the hottest step in making its wiring, at zero pressure. The current's force isn't calculated here. Lengths are in Å, volumes in Å³, charges in e and moments in μB. Bader charges are rough, and are left out where the program found their basins unstable.", "search": {"about": "The potential tried hops of near atoms of either element into an empty site, and of two in a chain where one alone fell back. The defect had to stay within about 5 Å across, with at most three further misplaced atoms or empty sites, and no deeper than 1.6 Å. That width left out its displaced neighbours. A second search, from another seed, went on from the first. It sought no saddle over 7 eV. r²SCAN screened the likely hops by single points, and refined the lowest routes by climbing-image elastic bands.", "on the potential": {"forms": 27, "elastic bands": 98}, "in r²SCAN": {"single points": 16, "relaxations": 6, "elastic bands": 7}}, "supercell": [[5.7128, -8.3005, 0.0], [5.7128, 8.3005, 0.0], [0.0, 0.0, 24.0]], "top layers of the clean face, in r²SCAN": {"Si": {"mean Bader charge": 0.29}, "Ni": {"mean Bader charge": -0.81}}, "forms, with energies over each method's lowest": [{"form": 1, "energy, eV": {"r²SCAN": 0.0, "PBEsol": 0.0, "RPBE": 0.0}, "in r²SCAN": {"parts": [{"part": "Si vacancy", "site's depth under the top": 0.0, "neighbours": {"Ni": "2 at 2.35, 1 at 2.44", "Si": "2 at 2.56, 1 at 2.68"}, "neighbours in the perfect cell": {"Ni": "2 at 2.32, 1 at 2.36", "Si": "2 at 2.59, 1 at 2.65"}, "neighbours' mean Bader charges": {"Ni": -0.71, "Si": 0.36}}], "structure": {"elements, in order": "Si18Ni12Si26Ni12", "positions": [[9.5214, -2.1843, 6.8089], [1.9043, 0.4369, 7.4267], [7.6171, -5.2424, 8.0446], [7.6171, -2.6212, 8.6624], [0.0, 0.0, 9.2802], [3.8085, 2.6212, 9.8981], [1.9043, -2.1843, 6.8089], [5.7128, 0.4369, 7.4267], [5.7128, 3.0581, 8.0446], [5.7128, 5.6793, 8.6624], [3.8085, 0.0, 9.2802], [7.6171, 2.6212, 9.8981], [5.7128, -2.1843, 6.8089], [9.5214, 0.4369, 7.4267], [3.8085, -5.2424, 8.0446], [3.8085, -2.6212, 8.6624], [7.6171, 0.0, 9.2802], [5.7128, -5.6793, 9.8981], [7.6171, -3.4949, 6.5], [3.8085, 1.7475, 7.7357], [9.5214, -1.3106, 8.9713], [7.6171, -4.3687, 10.207], [5.7128, 4.8056, 6.5], [7.6171, 1.7475, 7.7357], [1.9043, -1.3106, 8.9713], [5.7128, 3.9318, 10.207], [3.8085, -3.4949, 6.5], [5.7128, -6.553, 7.7357], [5.7128, -1.3106, 8.9713], [3.8085, -4.3687, 10.207], [3.8083, 5.2349, 10.4891], [9.5205, -0.4128, 11.1185], [1.9043, 2.2054, 11.8065], [7.617, -3.4751, 12.3797], [7.6173, -0.9023, 12.9568], [3.7821, 1.7952, 13.7015], [3.8058, 4.4524, 14.2922], [9.5244, -1.4083, 14.8077], [7.6171, 5.2367, 10.4949], [1.9043, -0.4055, 11.1172], [5.6998, 2.2237, 11.8161], [5.7164, 4.8132, 12.3921], [5.7285, 7.4116, 12.9553], [7.6171, 1.788, 13.684], [7.6171, 4.4826, 14.2818], [1.9042, -1.4253, 14.8413], [5.6985, 1.2384, 15.3264], [5.7131, -3.0656, 10.4892], [5.7138, -0.4127, 11.1185], [9.5343, 2.2234, 11.816], [3.8051, -3.4874, 12.3922], [3.7927, -0.8886, 12.9555], [5.7392, -6.5059, 13.7012], [5.7152, -3.848, 14.2923], [5.7094, -1.4079, 14.8082], [9.5357, 1.238, 15.326], [3.8162, 0.9004, 11.4368], [9.5271, -2.1742, 12.5687], [7.6169, -5.1471, 13.8758], [5.6924, 8.1968, 14.9961], [7.6171, 0.9077, 11.4615], [1.9043, -2.1696, 12.5658], [5.7354, 3.1301, 13.9289], [3.8288, -0.1033, 14.9962], [5.7052, -7.4002, 11.4367], [5.7071, -2.1739, 12.5691], [3.7859, -5.1707, 13.9287], [7.6171, -0.0784, 15.013]]}}}, {"form": 2, "energy, eV": {"r²SCAN": 0.31, "PBEsol": 0.3, "RPBE": 0.28}, "in r²SCAN": {"parts": [{"part": "Si vacancy", "site's depth under the top": 0.5}]}}, {"form": 3, "energy, eV": {"r²SCAN": 0.36, "PBEsol": 0.33, "RPBE": 0.29}, "in r²SCAN": {"parts": [{"part": "Si vacancy", "site's depth under the top": 1.1}]}}, {"form": 4, "energy, eV": {"r²SCAN": 0.68, "PBEsol": 0.68, "RPBE": 0.65}, "in r²SCAN": {"parts": [{"part": "Si vacancy", "site's depth under the top": 1.7}]}}, {"form": 5, "energy, eV": {"r²SCAN": 0.96, "PBEsol": 1.03, "RPBE": 0.78}, "in r²SCAN": {"parts": [{"part": "Si vacancy", "site's depth under the top": 0.0}, {"part": "Si vacancy", "site's depth under the top": 0.0}, {"part": "Si adatom", "height over the top": 0.3, "straight beneath": "Si, 5.7 down", "neighbours": {"Si": "1 at 2.31, 1 at 2.43", "Ni": "1 at 2.52, 2 at 2.62"}}], "the parts' distances from each other": [3.81, 2.3, 2.3]}}], "hops, with energies likewise": [{"hop": 1, "from form": 1, "to form": 2, "moves": ["Si goes 2.71 Å, from Si's site to Si's site"], "saddle, eV": {"r²SCAN": 0.92, "PBEsol": 0.85, "RPBE": 0.84}}, {"hop": 2, "from form": 1, "to form": 5, "moves": ["Si goes 2.27 Å, from Si's site to off the sites"], "saddle, eV": {"r²SCAN": 1.0, "PBEsol": 1.06, "RPBE": 0.85}, "r²SCAN Vineyard prefactor from form 1, THz": 32.0}, {"hop": 3, "from form": 1, "to form": 4, "moves": ["Si goes 2.34 Å, from Si's site to Si's site"], "saddle, eV": {"r²SCAN": 1.1, "PBEsol": 1.05, "RPBE": 1.02}, "r²SCAN Vineyard prefactor from form 1, THz": 21.0}, {"hop": 4, "from form": 3, "to form": 4, "moves": ["Si goes 2.69 Å, from Si's site to Si's site"], "saddle, eV": {"r²SCAN": 1.39, "PBEsol": 1.32, "RPBE": 1.29}}, {"hop": 5, "from form": 2, "to form": 3, "moves": ["Si goes 2.84 Å, from Si's site to Si's site"], "saddle, eV": {"r²SCAN": 1.74, "PBEsol": 1.59, "RPBE": 1.49}, "r²SCAN Vineyard prefactor from form 1, THz": 69.0}], "directions": {"along [-110]": {"the hops in one period of r²SCAN's route, each in some orientation and sense": [2, 2], "limiting hop": {"r²SCAN": 2, "PBEsol": 3, "RPBE": 2}, "migration barrier, eV": {"r²SCAN": 1.0, "PBEsol": 1.05, "RPBE": 0.85, "spread": "0.20 eV, or 21% of their mean size"}, "activation energy, with its formation, eV": {"r²SCAN": 2.25, "PBEsol": 2.14, "RPBE": 1.67, "spread": "0.59 eV, or 29% of their mean size"}, "rates": {"r²SCAN unstable mode, i THz": 2.4, "r²SCAN Vineyard prefactor from form 1, in the fixed cell, THz": 32.0, "prefactor in a method with another limiting hop or lowest form, from r²SCAN's vibrations of those, as used, THz": {"PBEsol": 21.0}, "log10 of the passages over one such saddle each way, per second, over the number of defects in the lowest form": {"100 °C": {"r²SCAN": -0.1, "PBEsol": -0.8, "RPBE": 2.0, "spread": 2.8}, "300 °C": {"r²SCAN": 4.7, "PBEsol": 4.1, "RPBE": 6.0, "spread": 1.9}, "400 °C": {"r²SCAN": 6.0, "PBEsol": 5.5, "RPBE": 7.2, "spread": 1.7}}}, "log10 of the defect's own diffusion coefficient at 300 °C, in cm²/s": {"r²SCAN": -10.4, "PBEsol": -10.7, "RPBE": -9.1}, "log10 of δD, in cm³/s": {"100 °C": {"r²SCAN": -38.9, "PBEsol": -37.8, "RPBE": -31.5, "spread": 7.4}, "300 °C": {"r²SCAN": -28.3, "PBEsol": -27.7, "RPBE": -23.5, "spread": 4.8}, "400 °C": {"r²SCAN": -25.3, "PBEsol": -24.9, "RPBE": -21.4, "spread": 3.9}}, "limiting saddle, in r²SCAN": {"moving atoms": [{"element": "Si", "off the straight line": 0.2, "neighbours": {"Si": "1 at 2.34, 1 at 2.63", "Ni": "1 at 2.35, 1 at 2.41"}, "Bader charge": 0.27}], "structure": {"elements, in order": "Si18Ni12Si26Ni12", "positions": [[9.5214, -2.1843, 6.8089], [1.9043, 0.4369, 7.4267], [7.6171, -5.2424, 8.0446], [7.6171, -2.6212, 8.6624], [0.0, 0.0, 9.2802], [3.8085, 2.6212, 9.8981], [1.9043, -2.1843, 6.8089], [5.7128, 0.4369, 7.4267], [5.7128, 3.0581, 8.0446], [5.7128, 5.6793, 8.6624], [3.8085, 0.0, 9.2802], [7.6171, 2.6212, 9.8981], [5.7128, -2.1843, 6.8089], [9.5214, 0.4369, 7.4267], [3.8085, -5.2424, 8.0446], [3.8085, -2.6212, 8.6624], [7.6171, 0.0, 9.2802], [5.7128, -5.6793, 9.8981], [7.6171, -3.4949, 6.5], [3.8085, 1.7475, 7.7357], [9.5214, -1.3106, 8.9713], [7.6171, -4.3687, 10.207], [5.7128, 4.8056, 6.5], [7.6171, 1.7475, 7.7357], [1.9043, -1.3106, 8.9713], [5.7128, 3.9318, 10.207], [3.8085, -3.4949, 6.5], [5.7128, -6.553, 7.7357], [5.7128, -1.3106, 8.9713], [3.8085, -4.3687, 10.207], [3.8085, 5.2315, 10.5093], [9.5216, -0.4118, 11.1286], [1.8886, 2.2169, 11.8064], [7.6019, -3.4716, 12.392], [7.6016, -0.8917, 12.9815], [3.7674, 1.762, 13.4812], [3.7884, 4.443, 14.3804], [9.5555, -1.4197, 14.8372], [7.6181, 5.2401, 10.5045], [1.8977, -0.4075, 11.1103], [5.7278, 2.2259, 11.8048], [5.7275, 4.8243, 12.3814], [5.7242, 7.4071, 12.9694], [7.5859, 1.7999, 13.7524], [7.6231, 4.4821, 14.2758], [1.9132, -1.4071, 14.8539], [4.4472, 2.2485, 15.6645], [5.7083, -3.0562, 10.5033], [5.7244, -0.4145, 11.1159], [9.5192, 2.2257, 11.8373], [3.8065, -3.476, 12.3902], [3.8065, -0.8625, 12.994], [5.7313, -6.4853, 13.7235], [5.7056, -3.8091, 14.3105], [5.6876, -1.3565, 14.8495], [9.5318, 1.2664, 15.331], [3.8163, 0.8874, 11.3922], [9.5188, -2.1795, 12.5958], [7.6298, -5.1459, 13.8932], [5.698, 8.2066, 15.0063], [7.6279, 0.9041, 11.4592], [1.9181, -2.1472, 12.5749], [5.7161, 3.159, 13.9093], [3.7781, 0.0311, 15.0149], [5.7017, -7.3973, 11.4514], [5.6972, -2.1547, 12.5863], [3.8003, -5.1506, 13.9236], [7.6811, -0.1214, 15.0228]]}}}, "across [-110]": {"the hops in one period of r²SCAN's route, each in some orientation and sense": [5, 4, 3, 1], "limiting hop": {"r²SCAN": 5, "PBEsol": 5, "RPBE": 5}, "migration barrier, eV": {"r²SCAN": 1.74, "PBEsol": 1.59, "RPBE": 1.49, "spread": "0.25 eV, or 16% of their mean size"}, "activation energy, with its formation, eV": {"r²SCAN": 2.99, "PBEsol": 2.68, "RPBE": 2.31, "spread": "0.68 eV, or 26% of their mean size"}, "rates": {"r²SCAN unstable mode, i THz": 2.9, "r²SCAN Vineyard prefactor from form 1, in the fixed cell, THz": 69.0, "log10 of the passages over one such saddle each way, per second, over the number of defects in the lowest form": {"100 °C": {"r²SCAN": -9.7, "PBEsol": -7.6, "RPBE": -6.2, "spread": 3.5}, "300 °C": {"r²SCAN": -1.5, "PBEsol": -0.1, "RPBE": 0.8, "spread": 2.3}, "400 °C": {"r²SCAN": 0.8, "PBEsol": 1.9, "RPBE": 2.7, "spread": 1.9}}}, "log10 of the defect's own diffusion coefficient at 300 °C, in cm²/s": {"r²SCAN": -15.6, "PBEsol": -14.3, "RPBE": -13.4}, "log10 of δD, in cm³/s": {"100 °C": {"r²SCAN": -47.6, "PBEsol": -43.9, "RPBE": -38.8, "spread": 8.8}, "300 °C": {"r²SCAN": -33.5, "PBEsol": -31.3, "RPBE": -27.8, "spread": 5.7}, "400 °C": {"r²SCAN": -29.6, "PBEsol": -27.8, "RPBE": -24.9, "spread": 4.7}}, "limiting saddle, in r²SCAN": {"moving atoms": [{"element": "Si", "off the straight line": 0.94, "neighbours": {"Ni": "1 at 2.31, 1 at 2.41, 1 at 2.86", "Si": "1 at 2.67, 1 at 2.76"}, "Bader charge": 0.33}], "structure": {"elements, in order": "Si18Ni12Si26Ni12", "positions": [[9.5214, -2.1843, 6.8089], [1.9043, 0.4369, 7.4267], [7.6171, -5.2424, 8.0446], [7.6171, -2.6212, 8.6624], [0.0, 0.0, 9.2802], [3.8085, 2.6212, 9.8981], [1.9043, -2.1843, 6.8089], [5.7128, 0.4369, 7.4267], [5.7128, 3.0581, 8.0446], [5.7128, 5.6793, 8.6624], [3.8085, 0.0, 9.2802], [7.6171, 2.6212, 9.8981], [5.7128, -2.1843, 6.8089], [9.5214, 0.4369, 7.4267], [3.8085, -5.2424, 8.0446], [3.8085, -2.6212, 8.6624], [7.6171, 0.0, 9.2802], [5.7128, -5.6793, 9.8981], [7.6171, -3.4949, 6.5], [3.8085, 1.7475, 7.7357], [9.5214, -1.3106, 8.9713], [7.6171, -4.3687, 10.207], [5.7128, 4.8056, 6.5], [7.6171, 1.7475, 7.7357], [1.9043, -1.3106, 8.9713], [5.7128, 3.9318, 10.207], [3.8085, -3.4949, 6.5], [5.7128, -6.553, 7.7357], [5.7128, -1.3106, 8.9713], [3.8085, -4.3687, 10.207], [3.82, 5.2354, 10.5272], [9.5483, -0.4394, 11.1506], [1.9228, 2.2532, 11.8382], [7.5842, -3.4742, 12.3575], [7.5978, -0.9073, 12.8761], [3.8495, 1.8446, 13.7079], [2.9071, 5.7795, 14.7363], [2.0035, 1.3334, 15.336], [7.6045, 5.2361, 10.4984], [1.8969, -0.4125, 11.1194], [5.7146, 2.2117, 11.7732], [5.7093, 4.7807, 12.4775], [5.6914, 7.3806, 13.0481], [7.7021, 1.6219, 13.6889], [7.6126, 4.459, 14.2675], [1.9238, -1.4044, 14.7855], [5.7891, 1.1439, 15.3186], [5.7008, -3.0696, 10.4794], [5.6839, -0.403, 11.1072], [9.5263, 2.2101, 11.7923], [3.7822, -3.5093, 12.3943], [3.7846, -0.8694, 12.9518], [5.7456, -6.48, 13.6739], [5.6791, -3.8238, 14.2861], [5.6746, -1.4536, 14.8237], [9.553, 1.0942, 15.2415], [3.7939, 0.9185, 11.4475], [9.5141, -2.2005, 12.627], [7.6019, -5.0811, 13.963], [5.8576, 8.3538, 15.0443], [7.6217, 0.8908, 11.42], [1.9131, -2.1646, 12.5517], [5.8739, 2.9643, 13.8861], [3.8293, -0.0789, 15.0197], [5.7314, -7.3845, 11.4622], [5.6574, -2.166, 12.5453], [3.8063, -5.2243, 13.949], [7.6834, -0.3135, 14.9966]]}}}}, "for reference, copper's vacancy on (111), calculated alike": {"migration barrier, eV": {"r²SCAN": 0.74, "PBEsol": 0.75, "RPBE": 0.63}, "activation energy, with its formation, eV": {"r²SCAN": 1.61, "PBEsol": 1.68, "RPBE": 1.35}}, "doubts": ["In r²SCAN the Ni vacancy on (331) forms for under 0.15 eV, so in equilibrium this face wouldn't stay as it was cut.", "Some of these results are doubtful; see the notes after them."], "notes_on_the_results": {"doubts": ["In r²SCAN the Si adatom on (331) forms for under 0.15 eV, so in equilibrium this face wouldn't stay as it was cut."]}, "run_times": ["r²SCAN relaxation of the crystal, and its stresses in each functional, in the DFT code (3 atoms): 18 s on 16 vCPUs (AMD EPYC).", "r²SCAN relaxation of the clean face in the DFT code (23 atoms): 40 s on 16 vCPUs (Intel Xeon).", "r²SCAN relaxation, 7 runs (68 to 69 atoms): 9 to 16 s each on one H100.", "r²SCAN single point, with a search for lower electronic states, in the DFT code, 11 runs (68 to 69 atoms): 18 to 31 s each on one H100.", "PBEsol single point, with a search for lower electronic states, in the DFT code (69 atoms): 226 s on 16 vCPUs (Intel Xeon).", "RPBE single point, with a search for lower electronic states, in the DFT code (69 atoms): 261 s on 16 vCPUs (Intel Xeon).", "r²SCAN vibrations in the DFT code (69 atoms): 3,962 s on 16 vCPUs (Intel Xeon).", "search for forms and paths on a learned potential, 2 runs (68 atoms): 457 to 634 s each on 16 vCPUs (AMD EPYC, Intel Xeon).", "r²SCAN single points on proposed structures in the DFT code, 4 runs (68 atoms): 15 to 25 s each on one H100.", "r²SCAN climbing-image elastic band in the DFT code, 7 runs (68 atoms): 23 to 38 s each on one H100.", "PBEsol single point, with a search for lower electronic states, in the DFT code, 10 runs (68 atoms): 12 to 21 s each on one H100.", "RPBE single point, with a search for lower electronic states, in the DFT code, 10 runs (68 atoms): 12 to 21 s each on one H100.", "r²SCAN vibrations, for some of the atoms, in the DFT code, 8 runs (68 atoms): 78 to 114 s each on one H100."]}